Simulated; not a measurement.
{"formula": "CuSO4·3H2O", "space_group": "Cc", "property": "magnetic ground state among collinear orders", "method": {"name": "r²SCAN", "program": "dft", "known_error": "On insulators without a U in our tests, it told rightly whether a magnet has a net moment or is an antiferromagnet in 124 of 135, missed measured ordered moments by 0.4 μB on average, and gave an order to 9 of 22 that really have none. Its competing phases and elements may have used one too. Put on one zero, their energies agreed within 0.13 meV per atom in nine of ten, but about one magnetic run in fifty ended in another state."}, "notes": ["The moments are spins alone, and a site's is that within a sphere whose radius is about 0.4 of its atom's shortest bond.", "A label such as O4 counts that element's sites, in the structure's order."], "caution": "Some of these results are doubtful; see the notes after them.", "structure": {"cell": {"a": 5.506, "b": 13.119, "c": 7.347, "beta": 96.1}, "sites": [["Cu", "4a", 0, 0.1349, 0], ["H", "4a", 0.0591, 0.3329, 0.5271], ["H", "4a", 0.0843, 0.1028, 0.3506], ["H", "4a", 0.1982, 0.3103, 0.7235], ["H", "4a", 0.2378, 0.1964, 0.2873], ["H", "4a", 0.345, 0.0829, 0.79], ["H", "4a", 0.3808, 0.0295, 0.9841], ["S", "4a", 0.2411, 0.3866, 0.083], ["O", "4a", 0.0227, 0.446, 0.1175], ["O", "4a", 0.1718, 0.1295, 0.2503], ["O", "4a", 0.1785, 0.3049, 0.9487], ["O", "4a", 0.2117, 0.3061, 0.5905], ["O", "4a", 0.3119, 0.0912, 0.9184], ["O", "4a", 0.337, 0.3338, 0.2575], ["O", "4a", 0.4293, 0.4543, 0.0198]], "relaxed_in": "r²SCAN", "starting_structure": "a measured one from the Crystallography Open Database"}, "values": {"magnetic_order": "ferromagnetic", "kind_of_order_is_decided_in_this_method": false, "net_moment_μB_per_formula_unit": 1.0, "magnetisation_T": 0.088, "site_moments_μB": {"Cu": 0.74, "O4": 0.03, "O6": 0.05}, "list_of_orders": [{"order": "spins opposed in half of the Cu–Cu pairs at 5.10 Å, half at 5.30 Å and all at 7.11 Å", "energy_meV_per_magnetic_atom": -0.3}, {"order": "spins opposed in half of the Cu–Cu pairs at 5.10 Å, half at 5.30 Å and none at 7.11 Å", "energy_meV_per_magnetic_atom": -0.3}, {"order": "spins opposed in half of the Cu–Cu pairs at 5.10 Å, all at 5.30 Å and half at 7.11 Å", "energy_meV_per_magnetic_atom": -0.2}, {"order": "spins opposed in half of the Cu–Cu pairs at 5.10 Å, none at 5.30 Å and half at 7.11 Å", "energy_meV_per_magnetic_atom": -0.2}, {"order": "parallel spins", "energy_meV_per_magnetic_atom": 0}, {"order": "spins opposed in all of the Cu–Cu pairs at 5.10 Å, none at 5.30 Å and all at 7.11 Å", "energy_meV_per_magnetic_atom": 0.0}]}, "ground_state": {"method": "r²SCAN", "program": "dft", "energy_above_hull_meV_per_atom": 0}, "notes_on_the_results": {"notes": ["By their coarse meshes of k-points, the list's energies can be several meV off.", "The lowest orders that were compared lie within 1 meV per magnetic atom of each other, so in this method the crystal would order only below about 10 K, if at all, unless other pairs of spins couple more strongly.", "The magnetic order is undecided, since the lowest states are too close to rank with confidence. One of them has opposed spins and no net moment, and the values are for another.", "No state is clearly lower than this one, of those found from 11 collinear starts. The list's distances and energies, per Cu, are from rougher runs with fewer k-points, on the structure relaxed from parallel spins. With the full k-points, and relaxed only where that promised a gain, the best other state lies 0.3 meV per Cu lower. That is so slight that parallel spins are shown by convention. The gap depends on the order: in r²SCAN and on the same k-points, another state, with opposed spins and no net moment, has a gap that is 0.16 eV wider. The list leaves out further states, from +0.1 up.", "Without a U, the gap in r²SCAN of a compound with moments on an open d shell can be several times too narrow."]}}